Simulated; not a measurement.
{"formula": "MgO", "crystal": "MgO", "space_group": "Fm-3m", "property": "how much a point defect lowers the lattice thermal conductivity", "of": {"defect": "Pd on Mg's site", "site": "4a (0, 0, 0)", "charge": 0, "unpaired_electrons": 2, "guest's_distance_from_that_site_in_r²SCAN_Å": 0.0, "masses_amu": {"Pd": 106.4, "Mg": 24.3}, "1e20_per_cm3_as_percent_of_the_atoms": 0.092}, "series": ["Defects on Mg's site in MgO, at a charge of 0, as scatterers of heat", "Pd on Mg's site in MgO, at each charge, as a scatterer of heat", "Pd on Mg's site in different crystals, at a charge of 0, as a scatterer of heat"], "method": {"programs": "VASP 6.6.1 for the forces, phono3py 4.13 for three-phonon scattering and the Boltzmann equation, FourPhonon 1.3 for four-phonon scattering, and our own scripts for the sum over the three lowest branches, isotope scattering (by Tamura's formula), relaxations, force constants and T-matrix", "steps": ["The defect's spin and starting structure were taken from a separate search of ours in VASP, among several structures. By that search's energies in r²SCAN, set against HSE06's band edges, this is its stable charge for Fermi levels from 2.43 to 4.53 eV above the valence-band top, in a gap of 6.54 eV.", "It was relaxed in r²SCAN in supercells of 64 and 216 sites, and from r²SCAN's structure in HSE06 and in PBEsol in 64, each at that method's own lattice constants, with its spin held. Since one k-point can distort a defect in the small supercell, r²SCAN relaxed it there with 4 symmetric ones, and the force that one alone then leaves was taken out of the other two methods' relaxations. Its distances and stretching constants are given for the large supercell in r²SCAN, and for the small one in the other two. ", "In each of those, force constants were calculated for the guest and its first neighbours, and for any far-moved or spin-bearing atoms and their neighbours, by moves of ±0.02 Å, with symmetry used for equivalent atoms. In r²SCAN's small supercell that was done for the nearest 19 atoms, out to about the second neighbours, and every method takes the outer ones' part from there. HSE06 and PBEsol take the change from the small supercell to the large one from r²SCAN. Further out, to about 8 Å, the change in the force constants comes from the defect's strain and the pure crystal's third-order constants.", "Each phonon's rate of scattering is the T-matrix's, which holds to all orders for one defect in an endless crystal (after Mingo and others, 2010). It's averaged over the defect's orientations, multiplied by the concentration, and added to the phonon's other rates. A rate that is given for a frequency is a weighted mean over the phonons within about 12% of it, each scaled to it as the fourth power (or within about 20% and as the square, for the pure crystal's). So near a sharp resonance it can be far from the rate at that very frequency. Mass and bonds interfere, so their separate parts don't add up to the whole. A resonance here is a frequency at which one scattering channel's phase shift rises through an odd multiple of π/2, where that channel scatters as strongly as it can. It may be sharp or very broad, and is counted only if the shift goes on by at least 0.1π before it falls back. The shifts are found with the crystal's spectrum smoothed over about 0.2% of its highest frequency, so a resonance that needs a sharper feature of that spectrum, such as a flat band's edge, isn't counted. In 200 tests on coarser grids of frequencies and wavevectors, 96% gave the same result within 3%. In the others the lowest resonance moved by up to 60%, or was found on only one grid.", "The pure crystal was relaxed in each method, at 0 K and with no thermal expansion. HSE06's was relaxed in r²SCAN with the hybrid's change in the forces and stress added, as found in a supercell of 64 atoms.", "Its harmonic force constants come from moving each atom by ±0.02 Å, in r²SCAN in a supercell of 216 atoms. HSE06's and PBEsol's are those, plus the method's own difference from r²SCAN in 64 atoms. Each supercell has one k-point, away from Γ, and a cutoff of 420 eV. The dipoles' long-range part has VASP's Born charges in PBEsol, and the electronic permittivity in r²SCAN from our DFT code. It's multiplied by 1.01 in HSE06 and 0.92 in PBEsol, as fitted to their distant force constants.", "Its third- and fourth-order constants were fitted to the forces in small, randomly shaken supercells, in r²SCAN and in PBEsol. HSE06 has no fit of its own. It takes r²SCAN's, with the third order multiplied by 0.98, the ratio of the two methods' cubic forces in one shaken supercell.", "The conductivity is the lattice's alone, with three-phonon, four-phonon and natural isotope scattering, and is a mean over directions unless one is named. Relaxation times were summed over a mesh of 29,791 wavevectors, except in the three lowest branches, which our own script summed over 6,000 distinct ones that crowd towards Γ. There the three- and four-phonon rates are interpolated, with the three-phonon ones near Γ calculated on meshes two and four times as fine. For longer waves than were calculated, both are taken to fall as the square of the frequency. What the full solution of the Boltzmann equation adds to the relaxation times' result was taken from a mesh of 9,261 wavevectors, and the tunnelling between branches was added."], "known_error": "This method missed our pass mark against measurements at 300 K. For 11 impurities that give few free carriers, r²SCAN's added thermal resistivity is typically off by a factor of 1.6, either way, where the mark was 1.5. The worst three are off by 2.5 to 3, and the conductivity itself typically by 22%. Of 21 pairs of their samples that differ clearly, 15 are in the right order. A twelfth impurity gave no result. No oxide is in that check. The change in the force constants is cut off beyond the nearest atoms, in every method alike. Against r²SCAN's own forces for a frozen sound wave, on ten dopants, that put the bonds' part of the scattering off by about 10% in the middle of the acoustic band, and by a typical factor of 1.5 (2.7 at worst) at the lowest frequencies tested, either way. Against published calculations of 12 defects, r²SCAN's added resistivity is within 40% for nine. For three shallow dopants it's about two to four times smaller than theirs, which we haven't explained."}, "results": {"r²SCAN": {"mean_conductivity_at_300_K_W_per_m_K": {"pure": 50.4, "1e17 per cm³": 50.3, "1e18 per cm³": 50.1, "1e19 per cm³": 48.0, "1e20 per cm³": 38.0, "1e21 per cm³": 17.8}, "defects_per_cm3_that_lower_it_by": {"a tenth": 2.6e+19, "half": 4.4e+20}, "with_1e20_defects_per_cm3": {"fall_at_300_K_percent": 25, "added_thermal_resistivity_at_300_K_m_K_per_kW": 6.5, "conductivity_at_300_K_with_part_of_the_scattering_W_per_m_K": {"the change of mass alone": 41.0, "the change of the bonds alone": 45.6}, "other_conductivities_W_per_m_K": {"at 200 K": {"pure": 81.8, "with_defects": 53.1}, "at 400 K": {"pure": 36.0, "with_defects": 29.2}, "at 600 K": {"pure": 22.3, "with_defects": 19.4}, "with boundaries that limit free paths to 20 nm, at 300 K": {"pure": 19.7, "with_defects": 17.0}, "with boundaries that limit free paths to 100 nm, at 300 K": {"pure": 32.9, "with_defects": 25.8}, "with boundaries that limit free paths to 1000 nm, at 300 K": {"pure": 44.2, "with_defects": 33.0}}, "below_which_half_of_the_heat_is_carried_by_relaxation_times_at_300_K": {"frequency_THz": {"pure": 6.9}, "free_path_nm": {"pure": 33}}, "mean_scattering_rates_of_phonons_at_300_K_per_ns": {"2 THz": {"by_the_defects": 1.4, "by_their_mass_alone": 1.6, "by_their_bonds_alone": 0.15, "in_the_pure_crystal": 55}, "3 THz": {"by_the_defects": 10, "by_their_mass_alone": 17, "by_their_bonds_alone": 0.71, "in_the_pure_crystal": 140}, "4 THz": {"by_the_defects": 81, "by_their_mass_alone": 220, "by_their_bonds_alone": 2.2, "in_the_pure_crystal": 300}, "6 THz": {"by_the_defects": 130, "by_their_mass_alone": 82, "by_their_bonds_alone": 9.9, "in_the_pure_crystal": 330}, "8 THz": {"by_the_defects": 49, "by_their_mass_alone": 30, "by_their_bonds_alone": 32, "in_the_pure_crystal": 370}, "12 THz": {"by_the_defects": 110, "by_their_mass_alone": 21, "by_their_bonds_alone": 110, "in_the_pure_crystal": 540}}}, "lowest_resonance": {"frequency_THz": 5.0}, "the_guest's_neighbours": [{"to": "6 O", "distance_Å": 2.2, "stretching_constant_eV_per_Å2": 5.7}], "Mg's_neighbours_in_the_pure_crystal": [{"to": "6 O", "distance_Å": 2.1, "stretching_constant_eV_per_Å2": 1.4}], "principal_stiffnesses_against_moving_that_atom_alone_eV_per_Å2": {"Pd": [17.3, 17.3, 17.3], "Mg in the pure crystal": [12.3, 12.3, 12.3]}}, "HSE06": {"mean_conductivity_at_300_K_W_per_m_K": {"pure": 51.2, "1e17 per cm³": 51.2, "1e18 per cm³": 51.0, "1e19 per cm³": 48.9, "1e20 per cm³": 38.9, "1e21 per cm³": 18.4}, "defects_per_cm3_that_lower_it_by": {"a tenth": 2.7e+19, "half": 4.5e+20}, "with_1e20_defects_per_cm3": {"fall_at_300_K_percent": 24, "added_thermal_resistivity_at_300_K_m_K_per_kW": 6.2, "conductivity_at_300_K_with_part_of_the_scattering_W_per_m_K": {"the change of mass alone": 41.6, "the change of the bonds alone": 47.3}, "other_conductivities_W_per_m_K": {"at 200 K": {"pure": 83.3, "with_defects": 54.4}, "at 400 K": {"pure": 36.7, "with_defects": 29.9}, "at 600 K": {"pure": 22.6, "with_defects": 19.8}, "with boundaries that limit free paths to 20 nm, at 300 K": {"pure": 19.8, "with_defects": 17.2}, "with boundaries that limit free paths to 100 nm, at 300 K": {"pure": 33.2, "with_defects": 26.2}, "with boundaries that limit free paths to 1000 nm, at 300 K": {"pure": 44.8, "with_defects": 33.6}}, "below_which_half_of_the_heat_is_carried_by_relaxation_times_at_300_K": {"frequency_THz": {"pure": 6.8}, "free_path_nm": {"pure": 34}}, "mean_scattering_rates_of_phonons_at_300_K_per_ns": {"2 THz": {"by_the_defects": 1.4, "by_their_mass_alone": 1.6, "by_their_bonds_alone": 0.11, "in_the_pure_crystal": 53}, "3 THz": {"by_the_defects": 10, "by_their_mass_alone": 18, "by_their_bonds_alone": 0.53, "in_the_pure_crystal": 130}, "4 THz": {"by_the_defects": 78, "by_their_mass_alone": 230, "by_their_bonds_alone": 1.7, "in_the_pure_crystal": 290}, "6 THz": {"by_the_defects": 130, "by_their_mass_alone": 81, "by_their_bonds_alone": 7.7, "in_the_pure_crystal": 330}, "8 THz": {"by_the_defects": 46, "by_their_mass_alone": 30, "by_their_bonds_alone": 26, "in_the_pure_crystal": 370}, "12 THz": {"by_the_defects": 100, "by_their_mass_alone": 21, "by_their_bonds_alone": 100, "in_the_pure_crystal": 540}}}, "lowest_resonance": {"frequency_THz": 5.1}, "the_guest's_neighbours": [{"to": "6 O", "distance_Å": 2.19, "stretching_constant_eV_per_Å2": 5.5}], "Mg's_neighbours_in_the_pure_crystal": [{"to": "6 O", "distance_Å": 2.1, "stretching_constant_eV_per_Å2": 1.3}], "principal_stiffnesses_against_moving_that_atom_alone_eV_per_Å2": {"Pd": [17.2, 17.2, 17.2], "Mg in the pure crystal": [12.3, 12.3, 12.3]}}, "PBEsol": {"mean_conductivity_at_300_K_W_per_m_K": {"pure": 50.5, "1e17 per cm³": 50.5, "1e18 per cm³": 50.3, "1e19 per cm³": 48.2, "1e20 per cm³": 38.0, "1e21 per cm³": 17.5}, "defects_per_cm3_that_lower_it_by": {"a tenth": 2.6e+19, "half": 4.2e+20}, "with_1e20_defects_per_cm3": {"fall_at_300_K_percent": 25, "added_thermal_resistivity_at_300_K_m_K_per_kW": 6.5, "conductivity_at_300_K_with_part_of_the_scattering_W_per_m_K": {"the change of mass alone": 41.0, "the change of the bonds alone": 45.4}, "other_conductivities_W_per_m_K": {"at 200 K": {"pure": 81.1, "with_defects": 52.5}, "at 400 K": {"pure": 36.2, "with_defects": 29.3}, "at 600 K": {"pure": 22.3, "with_defects": 19.4}, "with boundaries that limit free paths to 20 nm, at 300 K": {"pure": 20.0, "with_defects": 17.3}, "with boundaries that limit free paths to 100 nm, at 300 K": {"pure": 33.5, "with_defects": 26.3}, "with boundaries that limit free paths to 1000 nm, at 300 K": {"pure": 44.8, "with_defects": 33.4}}, "below_which_half_of_the_heat_is_carried_by_relaxation_times_at_300_K": {"frequency_THz": {"pure": 6.9}, "free_path_nm": {"pure": 30}}, "mean_scattering_rates_of_phonons_at_300_K_per_ns": {"2 THz": {"by_the_defects": 1.6, "by_their_mass_alone": 1.8, "by_their_bonds_alone": 0.15, "in_the_pure_crystal": 55}, "3 THz": {"by_the_defects": 14, "by_their_mass_alone": 20, "by_their_bonds_alone": 0.75, "in_the_pure_crystal": 150}, "4 THz": {"by_the_defects": 130, "by_their_mass_alone": 260, "by_their_bonds_alone": 2.3, "in_the_pure_crystal": 290}, "6 THz": {"by_the_defects": 100, "by_their_mass_alone": 74, "by_their_bonds_alone": 11, "in_the_pure_crystal": 310}, "8 THz": {"by_the_defects": 48, "by_their_mass_alone": 27, "by_their_bonds_alone": 39, "in_the_pure_crystal": 350}, "12 THz": {"by_the_defects": 95, "by_their_mass_alone": 19, "by_their_bonds_alone": 96, "in_the_pure_crystal": 550}}}, "lowest_resonance": {"frequency_THz": 4.8}, "the_guest's_neighbours": [{"to": "6 O", "distance_Å": 2.2, "stretching_constant_eV_per_Å2": 5.3}], "Mg's_neighbours_in_the_pure_crystal": [{"to": "6 O", "distance_Å": 2.1, "stretching_constant_eV_per_Å2": 1.3}], "principal_stiffnesses_against_moving_that_atom_alone_eV_per_Å2": {"Pd": [15.6, 15.6, 15.6], "Mg in the pure crystal": [11.8, 11.8, 11.8]}}}, "agreement": "At 300 K, 1e20 of these defects per cm³ lower the mean conductivity by 25% in r²SCAN, 24% in HSE06 and 25% in PBEsol. So the methods agree closely on the added resistivity, whose largest value is 1.05 times the smallest. Beside that of the Mg that it replaces, the guest's mean stiffness is 40% higher in r²SCAN, 41% higher in HSE06 and 33% higher in PBEsol. In every method the change of mass alone scatters more than that of the bonds. The lowest resonance is at 5.0 THz in r²SCAN, 5.1 THz in HSE06 and 4.8 THz in PBEsol.", "structure": {"host": {"cell_in_Å": {"r²SCAN": {"a": 4.193}, "HSE06": {"a": 4.197}, "PBEsol": {"a": 4.208}}, "sites_in_r²SCAN": [["Mg", "4a", 0.0, 0.0, 0.0], ["O", "4b", 0.5, 0.5, 0.5]], "starting_structure": "a measured one from the Crystallography Open Database"}, "the_guest's_place_in_r²SCAN_as_fractions_of_the_cell": [0.0, 0.0, 0.0], "nearby_atoms_in_r²SCAN_in_Å_from_the_guest_with_x_along_a_and_y_in_the_plane_of_a_and_b": [["Pd", 0.0, 0.0, 0.0], ["O", 0.0, 0.0, 2.2], ["O", 0.0, 2.2, 0.0], ["O", -2.2, 0.0, 0.0], ["O", 2.2, 0.0, 0.0], ["O", 0.0, -2.2, 0.0], ["O", 0.0, 0.0, -2.2], ["Mg", 2.11, 2.11, 0.0], ["Mg", -2.11, -2.11, 0.0], ["Mg", -2.11, 0.0, -2.11], ["Mg", 0.0, 2.11, -2.11], ["Mg", 2.11, 0.0, 2.11], ["Mg", 0.0, -2.1, 2.11], ["Mg", 2.11, -2.11, 0.0], ["Mg", 0.0, -2.11, -2.11], ["Mg", 2.11, 0.0, -2.11], ["Mg", -2.11, 2.11, 0.0], ["Mg", -2.11, 0.0, 2.11], ["Mg", 0.0, 2.11, 2.11]]}, "notes": {"on all the methods": ["These values are for this defect alone, spread at random, with no clusters or precipitates. The higher concentrations may be far more than the crystal can dissolve.", "Scattering by the defect's spin, or by its hopping between equivalent distortions, is left out.", "Spin–orbit coupling is left out.", "In r²SCAN, the added resistivity at 1e20 per cm³ changes by 0.77% without the finest mesh of wavevectors, by relaxation times, and by 0.22% if the second neighbours' own force constants come from the strain alone.", "The pure crystal's own force constants and scattering rates were calculated once beforehand, in 138 core-hours, which the runs below leave out."]}, "run_times": ["r²SCAN relaxation in VASP, 2 runs (64 to 216 atoms): 448 to 1,748 s each on 32 vCPUs (AMD EPYC).", "r²SCAN relaxation in VASP (64 atoms): 85 s on 16 vCPUs (Intel Xeon).", "r²SCAN force constants in VASP (64 atoms): 644 s on 16 vCPUs (AMD EPYC).", "the change in the force constants, and the supercell's stability, 4 runs: 2 s each on 4 vCPUs (AMD EPYC, Intel Xeon).", "r²SCAN force constants in VASP, 2 runs (216 atoms): 2,079 to 3,114 s each on 32 vCPUs (AMD EPYC, Intel Xeon).", "the T-matrix, and the Boltzmann equation in phono3py, 3 runs: 417 to 535 s each on 16 vCPUs (AMD EPYC).", "the scattering's phase shifts, for any resonances, 3 runs: 68 to 96 s each on 16 vCPUs (AMD EPYC).", "HSE06 relaxation in VASP (64 atoms): 343 s on 16 vCPUs (AMD EPYC).", "HSE06 single point, with the orbitals' phases, in VASP (64 atoms): 160 s on 16 vCPUs (Intel Xeon).", "HSE06 force constants in VASP (64 atoms): 1,380 s on 16 vCPUs (AMD EPYC).", "PBEsol relaxation in VASP (64 atoms): 107 s on 16 vCPUs (AMD EPYC).", "PBEsol force constants in VASP (64 atoms): 302 s on 16 vCPUs (AMD EPYC)."]}